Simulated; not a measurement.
{"formula": "AlV3O9", "space_group": "C2/c", "property": "refractive index and optical absorption", "method": {"name": "r²SCAN by independent particles, moved to HSE06's gap, without excitons, local fields, phonons or spin–orbit coupling", "program": "dft", "known_error": "In our tests on 54 crystals with direct gaps over 1.2 eV, it missed the refractive index measured below the gap by 3% on average, while Abbe numbers were about a quarter too high, and absorption near the edge was often only half the measured."}, "notes": ["The onsets share the error of HSE06's gap. In our tests on 25 oxides of early transition metals to which it gave 2 to 4 eV, HSE06 missed the measured gap, mostly an edge of absorption, by 0.4 eV on average, and was usually too wide.", "Coordinates of k are in the reciprocal axes of the conventional cell.", "The remaining notes are on the crystal's structure and ground state.", "In our tests on thirteen oxides of pentavalent V, the gap in r²SCAN was from 13% narrower than the measured one to 30% wider, and more often wider."], "values": {"refractive_index_at_long_wavelengths": 2.01, "electronic_permittivity": 4.03, "refractive_index_at_589_nm": 2.09, "refractive_index_at_589_nm_by_polarisation": {"along b": 2.07, "at 9° from c": 2.08, "nearly perpendicular to the bc plane": 2.11}, "birefringence_at_long_wavelengths": 0.04, "birefringence_at_589_nm": 0.037, "abbe_number": 17, "onset_of_direct_absorption_at_1_per_μm_eV": 4.0, "onset_above_band_gap_eV": 0.1, "onset_of_direct_absorption_at_10_per_μm_eV": 4.19, "direct_absorption_at_589_nm_per_μm": 0, "efficiency_of_an_ideal_solar_cell_0.5_μm_thick_by_direct_absorption_percent": 0.0}, "structure": {"cell": {"a": 13.838, "b": 6.852, "c": 9.839, "beta": 125.85}, "sites": [["Al", "4c", 0.25, 0.25, 0], ["V", "4e", 0, 0.4857, 0.25], ["V", "8f", 0.1248, 0.1031, 0.1823], ["O", "4a", 0, 0, 0], ["O", "8f", 0.0733, 0.3337, 0.1937], ["O", "8f", 0.1033, 0.3762, 0.9075], ["O", "8f", 0.1693, 0.0355, 0.8475], ["O", "8f", 0.2333, 0.1294, 0.1586]], "relaxed_in": "r²SCAN", "starting_structure": "a calculated one from the Alexandria database"}, "ground_state": {"method": "r²SCAN", "program": "dft", "energy_above_hull_meV_per_atom": 5, "magnetic_order": "none"}, "notes_on_the_results": {"notes": ["Every transition is moved up by 1.14 eV, which makes the least direct gap 3.90 eV, as in HSE06. That is also its band gap.", "The transition across r²SCAN's least direct gap, at the zone-boundary point k = (1, 0, 0), is weak: its Kane energy 2|p|²/m is 0.01 eV, as a mean over polarisations. The first transition at that point whose mean Kane energy is 1 eV or more lies 1.14 eV higher.", "Some polarisation reaches 1 per μm at 3.98 eV, and at 4.15 eV all of them do, a spread of 0.17 eV.", "Up to 11 eV, the mean ε₂, smoothed, has peaks of 5.1 at 5.3 eV and 3.8 at 7.6 eV."]}, "run_times": {"this_property": ["HSE06 single point with band energies (26 atoms, 30 k-points, bands at 2 k-points): 3.7 min on 16 vCPUs (AMD EPYC).", "r²SCAN single point with independent-particle optics, 2 runs (26 atoms, 48 k-points): 30 s (1 k-point for the optics, 72 empty bands) and 9.8 min (110 empty bands) on 4 vCPUs (AMD EPYC).", "Together these used 1.7 vCPU-hours."]}}